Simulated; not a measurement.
{"conductor": "RuAl (CsCl type)", "boundary": "Σ5 (310)[001] symmetric tilt boundary", "disorientation_deg": 36.9, "guest": "Mg in place of Al", "series": ["The resistance that guests add to the Σ5 (310)[001] symmetric tilt boundary of RuAl (CsCl type)", "The resistance that Mg adds to conductors' grain boundaries"], "method": "Landauer transmission at zero bias between two semi-infinite perfect crystals, from plane-wave PAW DFT in our DFT code, in r²SCAN, PBEsol and LAK (the meta-GGA of Lebeda, Aschebrock and Kümmel), all on one structure. The junction's potential comes from a slab of 102 atoms, with about 15 Å or more of each crystal, k-points that span 38 Å or more, a Gaussian smearing of 0.1 eV and no search for lower electronic states. Each crystal's potential comes from a bulk run of its own. The plane waves fade out smoothly around 450 eV in r²SCAN, 360 eV in PBEsol and 570 eV in LAK. The conductance per area, G, is averaged over the electrons' energies at 300 K, with the atoms at rest, and is summed over 566 inequivalent k-points in r²SCAN, which the program refined. With G₁ and G₂ the perfect crystals' ballistic conductances, the specific resistance is 1/G − (1/G₁ + 1/G₂)/2, a formula that takes the arriving electrons' directions to be randomised. 1 fΩ m² is 10⁻¹⁵ Ω m². Those sizes and methods are of the cell with 3.55 guests per nm². The clean boundary has the same cutoffs, in its own repeat.", "structure_found_by": "The clean boundary is flat, ordered and at 0 K. 759 trials on interatomic potentials, ranked by the learned potential PET-MAD, proposed its forms, at the crystal's own composition. r²SCAN relaxed the best in a periodic bicrystal, whose boundaries are about 13 Å apart, and this is the lowest that ended soundly, or the simplest that ties with it. It was then set between two perfect crystals at r²SCAN's lattice, which were held at the offset of that bicrystal's grains, and r²SCAN relaxed the 18 Å between them again, in a slab with about 7 Å or more of each. At 1.18 guests per nm², a learned potential proposed the guest's sites, r²SCAN relaxed 6 of them, and the lowest sound one was taken. Each denser cell starts from that site in a smaller repeat, with no new search, so it needn't be the lowest form at its coverage, and whether it would form wasn't calculated. Every cell was relaxed as a bicrystal with guests at one of its two boundaries, whose grains could part and slide, and then between perfect crystals as the clean one was. The guests are an ordered array, and not a random one. The dilute guest had no moment over 0.1 μB, so no cell has spin.", "tests": "On 15 ordered grain boundaries in 11 conductors, 25 Å of each crystal in the slab changed the resistance by at most 0.5%. Relaxing a region about 10 Å thicker around each of those boundaries changed its resistance by at most 2%. As a second code, SIESTA with TBtrans repeated 200 of our smaller ordered boundaries in PBEsol, on the same structures and by the same formula. Of those, 95 had a guest, and 183 were drawn at random. It gave no result on 2 more. Our DFT code's whole resistance differed from SIESTA's by a median 1.3%, and by at most 20%. In seven null tests, in which the guest was the host's own atom in a shaken supercell, the resistance came within 1.5% of the clean boundary's, and our margin for a real change is twice that. Without the refined run, what the guests add in the main method moved by a median 0.2% of the clean boundary's resistance, and by at most 3%, in 51 cells of 19 cases. A null test at copper's coherent twin was then 3.6% off, so without that run the margin is 7% at a boundary that reflects under a tenth.", "lab_check": "We found no usable measurement of what a known amount of an impurity adds to a boundary's resistance. On elemental metals' clean boundaries this method missed its lab check, as in earlier studies, since real polycrystals resisted up to several times as much.", "the_dilute_site": {"about": "In r²SCAN, PBEsol and RPBE, on r²SCAN's structures, scaled to each method's lattice, at a fixed length and at 0 K. A negative energy favours the boundary over the guest's lowest such site in the bulk. In 20 tests, twice the area moved such an energy by about 0.04 eV on average (3 to 6% of the mean size), and by 0.2 eV at most. The lab check above isn't of these energies.", "sort": "in place of Al", "distance_from_the_boundary's_plane_A": 0.42, "segregation_energy_eV": {"r²SCAN": -1.07, "PBEsol": -1.05, "RPBE": -0.98}}, "by_coverage": [{"guests_per_nm2": 1.18, "guests'_spacing_along_their_rows_and_between_those_A": [8.9, 9.5], "doubts": ["Some of these results are doubtful; see the notes after them."], "results": {"r²SCAN": {"specific_resistance_fOhm_m2": 2.43, "conductance_per_fOhm_m2": 0.3129, "perfect_crystal's_ballistic_conductance_per_fOhm_m2": 1.31, "percent_of_channels_reflected": 76.1, "program's_estimate_of_the_k_sum's_error_in_the_conductance_percent": 0.6}, "PBEsol": {"specific_resistance_fOhm_m2": 2.28, "conductance_per_fOhm_m2": 0.3289, "perfect_crystal's_ballistic_conductance_per_fOhm_m2": 1.31, "percent_of_channels_reflected": 74.9, "program's_estimate_of_the_k_sum's_error_in_the_conductance_percent": 0.8}, "LAK": {"specific_resistance_fOhm_m2": 2.61, "conductance_per_fOhm_m2": 0.2961, "perfect_crystal's_ballistic_conductance_per_fOhm_m2": 1.3, "percent_of_channels_reflected": 77.2, "program's_estimate_of_the_k_sum's_error_in_the_conductance_percent": 0.5}}, "clean_boundary's_specific_resistance_fOhm_m2": {"r²SCAN": 2.39, "PBEsol": 2.24, "LAK": 2.57}, "added_resistance_fOhm_m2": {"r²SCAN": 0.04, "PBEsol": 0.03, "LAK": 0.04}, "added_as_percent_of_the_clean": {"r²SCAN": 2, "PBEsol": 2, "LAK": 2}, "agreement": "The change is within our margin of 3% in every method.", "in_r²SCAN": {"guest's_neighbours_within_1.25_times_its_shortest_bonds_A": {"Ru": [2.59, 2.59, 2.71, 2.71, 3.17, 3.17], "Al": [2.59, 2.69, 2.77, 2.97, 2.98, 2.98]}, "widening_over_the_clean_boundary_A": 0.02, "grains'_slide_from_the_start_A": 0.04, "largest_change_in_a_distance_under_3.5_A_from_the_start_A": 0.02, "guest's_Bader_charge_e": 1.59}, "notes_on_the_results": {"doubts": ["In r²SCAN and PBEsol and LAK this cell or the clean one lacks the second, refined self-consistent run, so their difference is less sure.", "In the transmission's longer slab r²SCAN leaves a force of 0.11 eV/Å on a relaxed atom."]}}, {"guests_per_nm2": 3.55, "guests'_spacing_along_their_rows_and_between_those_A": [3.0, 9.4], "doubts": ["Some of these results are doubtful; see the notes after them."], "results": {"r²SCAN": {"specific_resistance_fOhm_m2": 2.47, "conductance_per_fOhm_m2": 0.309, "perfect_crystal's_ballistic_conductance_per_fOhm_m2": 1.3, "percent_of_channels_reflected": 76.3, "program's_estimate_of_the_k_sum's_error_in_the_conductance_percent": 0.9}, "PBEsol": {"specific_resistance_fOhm_m2": 2.3, "conductance_per_fOhm_m2": 0.3262, "perfect_crystal's_ballistic_conductance_per_fOhm_m2": 1.31, "percent_of_channels_reflected": 75.2, "program's_estimate_of_the_k_sum's_error_in_the_conductance_percent": 0.8}, "LAK": {"specific_resistance_fOhm_m2": 2.67, "conductance_per_fOhm_m2": 0.2905, "perfect_crystal's_ballistic_conductance_per_fOhm_m2": 1.3, "percent_of_channels_reflected": 77.7, "program's_estimate_of_the_k_sum's_error_in_the_conductance_percent": 0.9}}, "clean_boundary's_specific_resistance_fOhm_m2": {"r²SCAN": 2.39, "PBEsol": 2.24, "LAK": 2.57}, "added_resistance_fOhm_m2": {"r²SCAN": 0.08, "PBEsol": 0.06, "LAK": 0.1}, "added_as_percent_of_the_clean": {"r²SCAN": 3, "PBEsol": 3, "LAK": 4}, "agreement": "The change is within our margin of 3% in some of the methods.", "in_r²SCAN": {"guest's_neighbours_within_1.25_times_its_shortest_bonds_A": {"Ru": [2.6, 2.6, 2.75, 2.75, 3.23, 3.24], "Al": [2.63, 2.66, 2.75, 2.93], "Mg": [2.98, 2.98]}, "widening_over_the_clean_boundary_A": 0.05, "grains'_slide_from_the_start_A": 0.13, "largest_change_in_a_distance_under_3.5_A_from_the_start_A": 0.09, "guest's_Bader_charge_e": 1.57}, "notes_on_the_results": {"doubts": ["In r²SCAN and PBEsol and LAK this cell or the clean one lacks the second, refined self-consistent run, so their difference is less sure.", "In the transmission's longer slab r²SCAN leaves a force of 0.12 eV/Å on a relaxed atom."]}}], "the_boundary": {"about": "In r²SCAN, for the clean boundary in the periodic bicrystal. A bond joins unlike atoms within 3.23 Å. An atom is disturbed if its neighbours lie, as a root mean square, over a tenth of the shortest bond from their places in either grain.", "lattice_constants_A": [2.983, 2.983, 2.983], "energy_J_m2": 1.424, "excess_volume_A3_per_A2": 0.25, "repeat's_area_A2": 28.1, "the_boundary's_plane_is": "no mirror or glide plane", "disturbed_atoms_per_nm2": 42.6, "net_bonds_missing_per_nm2": 21.3, "shortest_distances_A": {"bicrystal": {"Al–Al": 2.65, "Al–Ru": 2.41, "Ru–Ru": 2.57}, "bulk": {"Al–Al": 2.98, "Al–Ru": 2.58, "Ru–Ru": 2.98}}}, "structure_at_3.55_guests_per_nm2": {"guest's_place_among_the_atoms_between_counted_from_0": 18, "repeat_in_the_plane_A": [[2.983, 0.0, 0.0], [0.0, 9.4332, 0.0]], "lower_crystal": {"fills_the_heights_below_A": 3.131, "vectors_A": [[2.983, 0.0, 0.0], [0.0, 9.4332, 0.0], [0.0, -2.83, 0.9433]], "atoms_A": [["Ru", -1.49, 6.697, 4.546], ["Al", 0.002, 5.753, 6.432]]}, "atoms_between_A": [["Al", 0.002, 4.806, 3.605], ["Ru", 1.493, 0.09, 3.6], ["Al", 0.002, 1.979, 4.542], ["Ru", 1.494, 6.703, 4.53], ["Al", 0.002, 8.579, 5.506], ["Ru", 1.494, 3.862, 5.499], ["Al", 0.002, 5.781, 6.392], ["Ru", 1.494, 1.042, 6.429], ["Al", 0.002, 2.897, 7.396], ["Ru", 1.494, 7.631, 7.4], ["Ru", 1.494, 4.838, 8.254], ["Al", 0.002, 0.131, 8.3], ["Ru", 1.494, 1.993, 9.355], ["Al", 0.002, 6.61, 9.357], ["Al", 0.002, 3.932, 10.001], ["Ru", 1.494, 8.525, 10.114], ["Al", 0.002, 0.826, 11.059], ["Ru", 1.493, 5.513, 11.345], ["Mg", 0.002, 7.7, 12.079], ["Ru", 0.0, 2.973, 12.235], ["Ru", 1.493, 0.904, 13.213], ["Al", 0.001, 5.397, 13.41], ["Ru", 1.492, 3.611, 14.242], ["Al", 0.001, 8.611, 14.546], ["Ru", 1.492, 6.607, 15.055], ["Al", 0.001, 1.817, 15.229], ["Al", 0.001, 4.752, 16.166], ["Ru", 1.492, 0.029, 16.272], ["Ru", 1.492, 2.86, 17.08], ["Al", 0.001, 7.515, 17.081], ["Ru", 1.492, 5.685, 18.041], ["Al", 0.001, 1.01, 18.114], ["Al", 0.001, 3.799, 18.981], ["Ru", 1.492, 8.508, 18.987], ["Al", 0.001, 6.627, 19.94], ["Ru", 1.492, 1.928, 19.964], ["Al", 0.001, 0.026, 20.879], ["Ru", 1.492, 4.744, 20.886]], "upper_crystal": {"fills_the_heights_above_A": 21.358, "vectors_A": [[-2.983, 0.0, 0.0], [0.0, -9.4332, 0.0], [0.0, 2.83, 0.9433]], "atoms_A": [["Ru", 1.492, 2.863, 17.113], ["Al", 0.001, 3.806, 19.0]]}}, "run_times": ["r²SCAN relaxation between two leads, in our DFT code (66 atoms): 15 s on one H200.", "r²SCAN relaxation of a bicrystal and its third vector, in our DFT code (156 atoms): 199 s on 32 vCPUs (Intel Xeon).", "r²SCAN relaxation of a bicrystal and its third vector, in our DFT code (156 atoms): 15 s on one H200.", "r²SCAN relaxation between two leads, in our DFT code, 2 runs (66 to 198 atoms): 57 to 179 s each on 32 vCPUs (AMD EPYC, Intel Xeon).", "r²SCAN transmission in our DFT code, 2 runs (102 to 306 atoms): 42 to 274 s each on one H100.", "PBEsol transmission in our DFT code (306 atoms): 229 s on one H100.", "LAK transmission in our DFT code (306 atoms): 310 s on one H100.", "PBEsol transmission in our DFT code, 2 runs (102 atoms): 696 to 922 s each on 32 vCPUs (AMD EPYC 9755, Intel Xeon).", "LAK transmission in our DFT code, 2 runs (102 atoms): 1,128 to 1,262 s each on 32 vCPUs (AMD EPYC 9755, Intel Xeon).", "r²SCAN relaxation of a bicrystal and its third vector, in our DFT code, 2 runs (52 atoms): 48 to 147 s each on 16 vCPUs (AMD EPYC, Intel Xeon 6975P-C).", "r²SCAN transmission in our DFT code (102 atoms): 1,174 s on 32 vCPUs (AMD EPYC 9755)."]}